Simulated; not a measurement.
{"formula": "Zr2Rh5Sb", "space_group": "Pbam", "property": "relaxed structure and formation energy", "method": {"name": "r²SCAN", "program": "dft", "known_error": "On alloys and other crystals with few anions or none in our tests, it missed measured formation enthalpies by 0.05 eV per atom and volumes by 1.5% on average. Its competing phases and elements may have used any of our builds. Put on one zero, their energies agreed within 0.13 meV per atom in nine of ten, but about one magnetic run in fifty ended in another state."}, "notes": ["A learned potential took the relaxation's first steps, and DFT finished it. No distortion of lower symmetry was looked for, except any that an order of spins or orbitals brings, so the crystal may be unstable against one.", "The values with spin–orbit coupling rest on a further run, with no atom moved. All the others leave it out.", "The hull is built from a list of measured and predicted phases of these elements, in the same method. Most of those were relaxed by a learned potential and then loosely by DFT, which in a few left the potential's cell as it was.", "In our tests the cohesive energies of 22 transition metals missed by 0.4 eV per atom on average, and a compound carries its elements' errors in proportion.", "A label such as Rh1 counts that element's sites, in the structure's order.", "The formation energy is relative to ω-Zr (lower in r²SCAN than its usual form), fcc Rh and rhombohedral Sb.", "Our list of phases has no other structure of this formula, so none was compared."], "caution": "Some of these results are doubtful; see the notes after them.", "structure": {"cell": {"a": 5.638, "b": 11.031, "c": 4.12}, "sites": [["Zr", "4g", 0.1765, 0.1441, 0], ["Rh", "2b", 0, 0, 0.5], ["Rh", "4g", 0.199, 0.3882, 0], ["Rh", "4h", 0.0637, 0.7467, 0.5], ["Sb", "2d", 0, 0.5, 0.5]], "relaxed_in": "r²SCAN", "before_relaxation": {"source": "a guess, made by putting other elements into another crystal's structure, and relaxing or resizing it with learned potentials", "space_group": "Pbam", "cell": {"a": 5.631, "b": 11.063, "c": 4.134}, "sites": [["Zr", "4g", 0.1711, 0.1442, 0], ["Rh", "2b", 0, 0, 0.5], ["Rh", "4g", 0.1947, 0.3886, 0], ["Rh", "4h", 0.0694, 0.7462, 0.5], ["Sb", "2d", 0, 0.5, 0.5]]}}, "values": {"formation_energy_eV_per_atom": -0.889, "energy_above_hull_meV_per_atom": 0, "cohesive_energy_eV_per_atom": 6.03, "band_gap_eV": 0.0, "states_at_fermi_level_per_eV_per_atom": 0.05, "unenhanced_sommerfeld_coefficient_mJ_per_K2_per_mol_of_atoms": 0.11, "density_g_per_cm3": 10.61, "volume_Å3_per_atom": 16.02, "magnetic_order": "none", "formation_energy_with_spin_orbit_eV_per_atom": -0.884, "band_gap_with_spin_orbit_eV": 0.0, "states_at_fermi_level_with_spin_orbit_per_eV_per_atom": 0.05, "dimensions_of_bonding": 3, "is_polar": false, "nearest_neighbours_Å": {"Rh–Sb": 2.65, "Zr–Rh": 2.7}, "neighbours": {"Zr": "10 Rh at 2.70 to 2.97 Å and 2 Sb at 3.18 Å [cuboctahedron]", "Rh1": "4 Zr at 2.79 Å, 6 Rh (2 at 2.82 and 4 at 2.94 Å) and 2 Sb at 2.82 Å [cuboctahedron]", "Rh2": "2 Sb at 2.65 Å, 4 Zr at 2.70 to 2.97 Å and 6 Rh (2 at 2.91 and 4 at 2.94 Å)", "Rh3": "4 Zr (2 at 2.74 and 2 at 2.77 Å), 1 Sb at 2.74 Å and 7 Rh (3 at 2.82, 2 at 2.91 and 2 at 2.94 Å) [cuboctahedron]", "Sb": "8 Rh (4 at 2.65, 2 at 2.74 and 2 at 2.82 Å) and 4 Zr at 3.18 Å [cuboctahedron]"}, "shortest_distances_of_other_pairs_Å": {"Zr–Zr": 3.66}, "lowest_mixture_of_other_formulas": [{"formula": "ZrRh3", "space_group": "Pm-3m", "share_of_atoms": 0.667, "formation_energy_eV_per_atom": -0.74, "structure_is_from": "the Materials Project"}, {"formula": "ZrRhSb", "space_group": "F-43m", "share_of_atoms": 0.25, "formation_energy_eV_per_atom": -1.138, "structure_is_from": "the Materials Project"}, {"formula": "RhSb", "space_group": "Pnma", "share_of_atoms": 0.083, "formation_energy_eV_per_atom": -0.524, "structure_is_from": "the Materials Project"}], "energy_above_that_mixture_meV_per_atom": -68}, "notes_on_the_results": {"notes": ["The states at the Fermi level are averaged over about 0.1 eV. Its bands overlap so little that this average may be what gives it most of them, so they and the Sommerfeld coefficient are only rough.", "The relaxed crystal is itself among the listed phases, one built by analogy with a form of Sc₂Rh₅Sb.", "No lower state came from starting with parallel spins.", "It has no gap, as the valence and conduction bands overlap, by at least 0.17 eV.", "With spin–orbit coupling it has no gap, as the valence and conduction bands overlap by at least 0.17 eV. Without it there is none, as they overlap by at least 0.17 eV. The two overlaps come from different k-points, so a change in them needn't all be the coupling's.", "Its bands, in r²SCAN, touch or overlap only slightly, and that functional can close a real gap."]}, "run_times": {"relaxation_and_ground_state": ["The learned potential PET-MAD, first guess at the structure, which DFT may not use (16 atoms): 11 s on 4 vCPUs (AMD EPYC).", "r²SCAN single point, 2 runs (16 atoms): 15 s (140 k-points, light settings) and 18 s (32 k-points, spin-polarised) on 4 vCPUs (AMD EPYC).", "r²SCAN single point, 3 runs (16 atoms): from 10 s (140 k-points, spin-polarised, light settings) to 17 s (378 k-points) on 16 vCPUs (AMD EPYC), summing to 38 s.", "r²SCAN relaxation (16 atoms, 168 k-points, 5 steps): 12 s on 16 vCPUs (AMD EPYC).", "r²SCAN single point with band energies, 3 runs (16 atoms, 180 k-points): from 12 s (bands at 27 k-points) to 34 s (bands at 518 k-points) on 16 vCPUs (AMD EPYC), summing to 67 s.", "r²SCAN single point with band energies (16 atoms, 180 k-points, bands at 10 k-points): 22 s on 4 vCPUs (AMD EPYC).", "r²SCAN single point with density of states (16 atoms, 105 k-points, 840-point k-mesh for the density of states): 22 s on 16 vCPUs (AMD EPYC).", "r²SCAN+SOC single point with density of states (16 atoms, 105 k-points, 840-point k-mesh for the density of states): 9.8 min on 16 vCPUs (AMD EPYC).", "r²SCAN+SOC single point with band energies (16 atoms, 105 k-points, bands at 15 k-points): 33 s on 16 vCPUs (AMD EPYC).", "Together these used 3.4 vCPU-hours."]}}